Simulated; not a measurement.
{"material": "amorphous As₃₂Ge₂₂Se₃₀Te₁₆", "family": "infrared chalcogenide glasses", "design": {"base": "As", "second": "Te", "second_percent": 16, "third": "Se", "third_percent": 30, "fourth": "Ge", "fourth_percent": 22}, "nominal_atomic_percent": {"As": 32.0, "Ge": 22.0, "Se": 30.0, "Te": 16.0}, "method": "A learned potential (a NEP) cooled 6 melts of about 100 atoms (starting temperature 1200 K) at 0.7 K/ps, under 0.3 GPa, and another, PET-MAD, annealed them. r²SCAN+rVV10 then relaxed each glass's atoms and volume at 0 K. The melts were cooled under a load, which was chosen to bring six trial glasses near their measured densities. So fast a quench leaves more disorder than a real glass has, and the composition may really crystallise or unmix. VASP then calculated the cells in r²SCAN+rVV10 at one k-point, without spin. A cell counts as relaxed if no force is over 0.15 eV/Å. A learned potential proposes how the ions follow a strain or a field, and directions in which it slides are pinned. That can leave one cell's modulus a fifth too high. The moduli are Voigt's averages, an upper bound. Neighbours are counted within 0.4 Å of the sum of their covalent radii but not across four-membered rings, and their means are over the atoms. The mean bond length averages each kind of bond's median. The formation energy is from the elements' crystals and molecules, whose runs had their own cutoff and k-meshes, with no correction. The electrons' responses are plain r²SCAN's. The spectrum is of independent electrons on a finer mesh, with the empty bands raised by HSE06's shift. Tauc's line is fitted where α is 100,000 to 400,000 per cm. The index is at 1550 nm, from that spectrum alone. The index leaves out the defects' absorption, below the Tauc gap or under 0.25 eV in r²SCAN. A nearly gapless cell's index can be a fifth from the others'.", "check_against_measurements": {"summary": "Against measurements on chalcogenide films and glasses, this method's mean error, and its root-mean-square error in a change, were: density 3% low and 4% (32 cases, and 1 with no value); Young's modulus 14% low and 20% (32 cases); index 7% high and 11% (18 cases); dielectric constant κ 4% high and 24% (8 cases, and 2 with no value); Tauc gap 22% low and 29% (27 cases). Over amorphous materials of all sorts, they were 1% high and 2% for 50 bond lengths, and 1% high and 13% for 53 coordination numbers. Between like materials the Tauc gap did no better than predicting no change. There were too few cases to judge dielectric constant κ. No formation energy or thermal conductivity was compared.", "properties": {"density": {"bar": "met", "least_change_taken_as_resolved": "10%"}, "Young's modulus": {"bar": "missed, with an error in a change of 20%, against a bar of 13% and 44% for predicting no change", "least_change_taken_as_resolved": "22%"}, "refractive index": {"bar": "missed, with an error in a change of 11%, against a bar of 3.5% and 22% for predicting no change", "least_change_taken_as_resolved": "13%"}, "mean bond length": {"bar": "missed, with an error in a change of 2.7% among films, against a bar of 2% and 22% for predicting no change", "least_change_taken_as_resolved": "4%"}, "mean coordination number": {"bar": "missed, with an error in a change of 13% (15% among films), against a bar of 10% and 69% for predicting no change", "least_change_taken_as_resolved": "17%"}}, "failed": {"Tauc gap, between like materials": "an error in a change of 29%, against a bar of 9% and 24% for predicting no change"}}, "remarks": ["Tauc's line is fitted to the cells' mean r²SCAN spectrum of independent electrons, raised by that much, where α is 100,000 to 400,000 cm⁻¹."], "density_g_per_cm3": {"mean": 4.693, "standard_error": 0.028, "cells": 6}, "youngs_modulus_gpa": {"mean": 19.798, "standard_error": 1.31, "cells": 5}, "refractive_index": {"mean": 3.205, "standard_error": 0.036, "cells": 4}, "static_dielectric_constant": {"mean": 12.643, "standard_error": 0.531, "cells": 4}, "tauc_gap_ev": {"mean": 1.102, "standard_error": 0.041, "cells": 4}, "mean_coordination": {"mean": 2.767, "standard_error": 0.008, "cells": 6}, "mean_bond_length_angstrom": {"mean": 2.488, "standard_error": 0.003, "cells": 6}, "formation_energy_ev_per_atom": {"mean": -0.027, "standard_error": 0.004, "cells": 6}, "reuss_lower_bound_on_youngs_modulus_gpa": 15.924, "neighbours": {"As": {"As": {"number": 1.406, "median_distance_angstrom": 2.498}, "Ge": {"number": 0.651, "median_distance_angstrom": 2.481}, "Se": {"number": 0.526, "median_distance_angstrom": 2.423}, "Te": {"number": 0.422, "median_distance_angstrom": 2.642}}, "Ge": {"As": {"number": 0.947, "median_distance_angstrom": 2.481}, "Ge": {"number": 0.136, "median_distance_angstrom": 2.477}, "Se": {"number": 1.97, "median_distance_angstrom": 2.394}, "Te": {"number": 0.826, "median_distance_angstrom": 2.626}}, "Se": {"As": {"number": 0.561, "median_distance_angstrom": 2.423}, "Ge": {"number": 1.444, "median_distance_angstrom": 2.394}, "Te": {"number": 0.022, "median_distance_angstrom": 2.565}}, "Te": {"As": {"number": 0.844, "median_distance_angstrom": 2.642}, "Ge": {"number": 1.135, "median_distance_angstrom": 2.626}, "Se": {"number": 0.042, "median_distance_angstrom": 2.565}, "Te": {"number": 0.125, "median_distance_angstrom": 2.927}}}, "spectrum": {"note": "Near and below the gap it includes the defect states that so fast a quench leaves.", "photon_energy_ev": [0.1, 0.6, 1.1, 1.6, 2.1, 2.6, 3.1, 3.6, 4.1], "epsilon_2": [0.0, 0.001, 0.968, 2.645, 5.412, 7.825, 9.302, 10.056, 10.564]}, "notes_on_the_results": {"remarks": ["Cell 4 gave no elastic constants. They came out unstable, which this method's noise can cause.", "HSE06's highest filled and lowest empty levels at Γ, which may be a defect's, lie 1.00, 1.30, 1.00, 0.94 eV apart in the cells. It puts the six levels on each side of the gap 0.41 eV further apart, on average, than r²SCAN does.", "The cells' own indices are 3.198, 3.103, 3.249, 3.265, and those cells' mean density is 4.670 g/cm³."]}, "run_times": ["melt and quench on a learned NEP in LAMMPS, and an anneal on PET-MAD-S 1.6, 6 runs (100 atoms): 700 to 2,111 s each on 4 vCPUs (AMD EPYC, Intel Xeon).", "r²SCAN+rVV10 relaxation in VASP, 6 runs (100 atoms): 373 to 1,325 s each on 16 vCPUs (AMD EPYC, Intel Xeon).", "r²SCAN response to a field in VASP, 4 runs (100 atoms): 2,409 to 3,172 s each on 16 vCPUs (AMD EPYC).", "r²SCAN+rVV10 force constants in VASP, 4 runs (100 atoms): 401 to 738 s each on 16 vCPUs (AMD EPYC, Intel Xeon).", "r²SCAN+rVV10 elastic constants in VASP, 5 runs (100 atoms): 657 to 1,302 s each on 16 vCPUs (AMD EPYC, Intel Xeon).", "HSE06 levels in VASP, 4 runs (100 atoms): 167 to 545 s each on 16 vCPUs (AMD EPYC, Intel Xeon).", "r²SCAN optical spectrum in VASP, 4 runs (100 atoms): 524 to 1,512 s each on 16 vCPUs (AMD EPYC).", "r²SCAN+rVV10 elastic constants in VASP, with no result: 1,259 s on 16 vCPUs (AMD EPYC)."]}